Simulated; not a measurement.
{"formula": "Cu2GaTe2Se", "space_group": "Cc", "property": "plasma frequency and Fermi velocity", "method": {"name": "r²SCAN+rVV10", "program": "The DFT code and BoltzTraP2 26.3.1", "known_error": "In our tests on 28 metals, its plasma frequencies missed the measured ones by 13% in the median and were mostly too high, most of all in the magnets Fe and FeSn, at 1.7 and 2.6 times the measured."}, "notes": ["BoltzTraP2 interpolated the bands from 595 irreducible k-points. The sums over the Fermi surface are at 300 K, without spin–orbit coupling. The plasma frequency is Drude's, unscreened. All electrons are taken to have one mean free path λ, which isn't calculated. Correlations that make electrons heavier are left out."], "structure": {"cell": {"a": 7.142, "b": 12.359, "c": 7.008, "beta": 109.81}, "sites": [["Cu", "4a", 0, 0.0836, 0], ["Cu", "4a", 0.02, 0.261, 0.499], ["Ga", "4a", 0.0145, 0.4209, 0.0066], ["Te", "4a", 0.1268, 0.085, 0.3821], ["Te", "4a", 0.1428, 0.2462, 0.8811], ["Se", "4a", 0.1427, 0.4184, 0.3823]], "relaxed_in": "r²SCAN+rVV10", "starting_structure": "a calculated one from the Open Quantum Materials Database"}, "values": {"plasma_frequency_eV": 2.76, "rms_fermi_velocity_1e5_m_per_s": 4.14, "resistivity_times_mean_free_path_1e-16_ohm_m2": 28.5, "lowest_plasma_frequency_eV": 2.32, "highest_plasma_frequency_eV": 3.23, "resistivity_times_mean_free_path_along_best_axis_1e-16_ohm_m2": 20.2, "resistivity_times_mean_free_path_along_worst_axis_1e-16_ohm_m2": 42.1}, "ground_state": {"method": "r²SCAN+rVV10", "program": "dft", "energy_above_hull_meV_per_atom": 15, "magnetic_order": "none"}, "notes_on_the_results": {"notes": ["The plasma frequency is 3.23 eV along c, 2.66 normal to the bc plane and 2.32 along b, with a root mean square of 2.76. On their own k-mesh, these sums have 0.41 states per eV and atom at the Fermi level.", "The resistivity times λ is 20.2 × 10⁻¹⁶ Ω m² at 5° from c, 31.3 at 5° from the normal to the bc plane and 42.1 along b, with a harmonic mean of 28.5."]}, "run_times": {"this_property": ["r²SCAN+rVV10 single point with band energies, 5 runs (12 atoms, 180 k-points): from 26 s (bands at 88 k-points) to 73 s (bands at 595 k-points) on 16 vCPUs (AMD EPYC), summing to 4.5 min.", "BoltzTraP2, band interpolation and Boltzmann transport, 3 runs (12 atoms): from 2 s (4 bands, 88 irreducible k-points) to 3 s (5 bands, 595 irreducible k-points) on 4 vCPUs (AMD EPYC), summing to 8 s.", "Together these used 73 vCPU-minutes."]}}